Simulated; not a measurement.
{"formula": "Cs6Br2Cl3F", "space_group": "C2/m", "property": "band gap", "method": {"name": "HSE06, without phonons or spin–orbit coupling, but for the values that name the coupling", "program": "dft"}, "notes": ["The change that spin–orbit coupling makes to the gap is from HSE06 made self-consistent with it."], "structure": {"cell": {"a": 21.094, "b": 4.855, "c": 9.777, "beta": 103.21}, "sites": [["Cs", "4i", 0.1517, 0, 0.5686], ["Cs", "4i", 0.1649, 0, 0.0964], ["Cs", "4i", 0.494, 0, 0.7198], ["Br", "4i", 0.3369, 0, 0.1671], ["Cl", "2a", 0, 0, 0], ["Cl", "4i", 0.3265, 0, 0.6567], ["F", "2c", 0, 0, 0.5]], "relaxed_in": "r²SCAN+rVV10", "starting_structure": "a calculated one from the Alexandria database"}, "values": {"band_gap_eV": 5.8, "gap_type": "direct", "valence_top_at": "Γ", "conduction_bottom_at": "Γ", "least_direct_gap_eV": 5.8, "band_gap_with_spin_orbit_eV": 5.66, "least_direct_gap_with_spin_orbit_eV": 5.66}, "ground_state": {"method": "r²SCAN+rVV10", "program": "dft", "energy_above_hull_meV_per_atom": 73, "band_gap_eV": 5.06, "magnetic_order": "none"}, "notes_on_the_results": {"on_the_method": {"known_error": "In our tests on ten ionic halides to which it gave 4 to 6 eV, HSE06 was 1.1 to 2.6 eV narrower than the measured band gap."}}, "run_times": {"this_property": ["HSE06 single point with band energies (12 atoms, 15 k-points, bands at 5 k-points): 16 s on 16 vCPUs (Intel Xeon).", "r²SCAN+SOC single point with band energies (12 atoms, 15 k-points, with a search for the band edges over many further k-points): 16 s on 16 vCPUs (Intel Xeon).", "HSE06+SOC single point (12 atoms, 15 k-points): 59 s on 16 vCPUs (AMD EPYC).", "r²SCAN single point (12 atoms, 25 k-points): 16 s on 4 vCPUs (Intel Xeon).", "r²SCAN single point (12 atoms, 96 k-points): 12 s on 16 vCPUs (Intel Xeon).", "r²SCAN single point with band energies (12 atoms, 25 k-points, bands at 55 k-points): 12 s on 16 vCPUs (Intel Xeon).", "r²SCAN single point with band energies (12 atoms, 25 k-points, bands at 10 k-points): 20 s on 4 vCPUs (Intel Xeon).", "Together these used 33 vCPU-minutes."]}}